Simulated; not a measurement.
{"formula": "SrMg3SiN4", "space_group": "I4_1/a", "property": "point defect", "of": {"defect": "La on Sr's site"}, "method": {"name": "r²SCAN supercell at one k-point, searched from several starting structures in PBEsol, corrected for its size, and set against HSE06's band edges", "program": "VASP 6.6.1, with our DFT code for the band edges and the permittivity, and pydefect 0.10.1 for the correction"}, "notes": ["Charges from +1 to −1 were calculated, in a supercell of 72 atoms whose images lie 10.6 Å apart. There, at one mean-value k-point, away from Γ, VASP relaxed 13 defect structures with PBEsol, and then, with r²SCAN, the best at each charge that the defect held. A relaxation stops, often at its first step in the second functional, once it is predicted to gain under 4 meV more in the first or 8 meV in the second, and that gain is counted. One that runs out of steps may have up to 50 meV left. The size correction (after Kumagai and Oba) uses a static permittivity of 16.7 to 17.1 by axis.", "Where La has a partly filled d or f shell, its levels are less sure, since r²SCAN misplaces such a shell.", "The remaining notes are on the crystal's structure and ground state.", "The gap in r²SCAN is typically 20 to 30% too narrow, by our tests."], "caution": "Some of these results are doubtful; see the notes after them.", "structure": {"origin_choice": 2, "cell": {"a": 11.519, "c": 13.543}, "sites": [["Sr", "16f", 0.2393, 0.0113, 0.3248], ["Mg", "16f", 0.0032, 0.3898, 0.8204], ["Mg", "16f", 0.0213, 0.4104, 0.5604], ["Mg", "16f", 0.0264, 0.4044, 0.0621], ["Si", "16f", 0.0358, 0.427, 0.3064], ["N", "16f", 0.0436, 0.096, 0.4171], ["N", "16f", 0.0531, 0.0767, 0.2001], ["N", "16f", 0.0804, 0.0749, 0.6856], ["N", "16f", 0.0934, 0.086, 0.9485]], "relaxed_in": "r²SCAN", "starting_structure": "a measured one from the Crystallography Open Database"}, "values": {"host_band_gap_eV": 3.76, "stable_charges": [1, 0], "further_charges_may_be_stable": true, "transition_levels": [{"charges": "+1/0", "above_valence_band_eV": null, "below_conduction_band_eV": null}], "formation_energy_with_fermi_level_at_valence_band_top_eV": {"+1": -2.32, "0": null, "-1": 4.78}, "formation_energy_with_fermi_level_in_mid_gap_eV": -0.44, "growth_for_these_energies": {"favours_the_defect": "most", "chemical_potentials_from_elements_at_0_K_eV": {"La": -0.83, "Sr": -0.6}, "in_equilibrium_with": ["solid Mg₃N₂ from the Materials Project", "solid MgSiN₂ from the Materials Project", "solid LaN from our own calculations", "solid La₂MgSi₂ from the Materials Project"]}, "unpaired_electrons": {"+1": 0, "0": 1}}, "ground_state": {"method": "r²SCAN", "program": "our DFT code", "energy_above_hull_meV_per_atom": 0, "magnetic_order": "none"}, "notes_on_the_results": {"notes": ["Aligned by the mean electrostatic potential, HSE06's valence-band top lies 0.59 eV below r²SCAN's, and its conduction-band bottom level with r²SCAN's, whose gap is 3.17 eV with the supercell's settings. Unless it is said below, a deep level stays put while those edges move, so its depth changes by that edge's shift.", "It isn't known whether the defect can turn negative.", "At a charge of +1, it has 7 N at 2.59 to 3.04 Å, 1 Mg at 3.21 Å and 2 Si at 3.22 to 3.25 Å, where Sr had 7 N at 2.64 to 2.97 Å, 1 Mg at 3.17 Å and 2 Si at 3.21 Å. At a charge of 0 the defect has the localised electron. 62% of its orbital is on one La, with 22% in all on two Sr nearby. The La's 7 bonds to N, of 2.59 to 3.04 Å, change by between −0.09 and +0.28 Å. The La moves 0.23 Å relative to those neighbours.", "The following capture's numbers are only for information, and aren't settled, since the energy of one of its two charges isn't. At a charge of 0 the defect can capture a hole from the valence-band top, which frees 3.04 eV. The atoms then move, by 3.5 amu^½ Å in mass-weighted distance, and give 0.54 eV to phonons, so the emission peaks at 2.50 eV. Of that relaxation, 0.29 eV is the correction for the cell's size, mostly for the ions' polarisation beyond it. The motion and its forces are only those within the cell. By the forces that set off that motion, the phonons' mean energy is 54 meV, and so the Huang–Rhys factor is 9.9. That makes the band 0.40 eV wide at half its height in the cold, and 0.45 eV at 300 K. The two states' parabolas cross 2.9 eV up, which is the classical barrier to capture without light. Any error in HSE06's gap passes into these energies.", "At a charge of 0 the electron settles on La, whose empty 4f levels r²SCAN puts too low, so that charge's energy and levels aren't settled.", "These numbers aren't settled, and are only for information. With the Fermi level at the valence-band top, the formation energy came out at 0.72 eV at a charge of 0. A localised carrier's energy is from an orbital of the distorted cell without it, and moves with its band edge from r²SCAN to HSE06. Counted from the valence-band top, the runs put the level (+1/0) at 3.04 eV.", "N₂ is taken as no richer than at 1000 K and 1 bar, and all else is at 0 K. With the Fermi level less than 2.32 eV above the valence-band top its energy is below zero, so it would form until it had pushed the Fermi level back.", "Only the nearest neighbours are listed, so longer bonds may be left out. HSE06 often makes so wide a gap too narrow, by a few tenths of an eV or, in the widest, by over 2 eV, so levels may lie further from one edge or both than is given, and one just inside the true gap may be missed. The edges' error also passes into the formation energies of charged states, and of those with a shallow or localised carrier."], "on_the_method": {"known_error": "Twenty donors' levels were 0.15 eV from measured ones on average, but the seven deeper than 0.1 eV were 0.4 off and the worst 1.4; formation energies were 0.5 eV off for Schottky and Frenkel pairs, nearly all in halides, and a like calculation of neutral oxygen vacancies was 0.8 eV off."}}, "run_times": {"this_property": ["Our DFT code, r²SCAN single point (72 atoms, 16 k-points): 28 s on 4 vCPUs (Intel Xeon 6975P-C).", "Our DFT code, HSE06 single point with band energies (72 atoms, 2×2×2 k-mesh, bands at 2 k-points): 3.5 min on 32 vCPUs (AMD EPYC).", "Our DFT code, r²SCAN single point with band energies (72 atoms, 3×3×3 k-mesh, bands at 4 k-points): 13 s on 16 vCPUs (AMD EPYC).", "Our DFT code, r²SCAN DFPT Γ-point phonons, permittivity and Born charges with their ground state (72 atoms, 16 k-points, further k-points of its own for the field's response): 5.7 min on 16 vCPUs (AMD EPYC).", "pydefect, finite-size charge corrections, 18 runs: 2 to 3 s each on 4 vCPUs (AMD EPYC), summing to 49 s.", "Its runs, timed or not, include those on the perfect crystal, and any on an element, but not those behind its hull of competing phases."]}}